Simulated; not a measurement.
{"formula": "Ru2TaSn", "space_group": "I4/mmm", "property": "optical response and colour of a metal", "method": {"name": "r²SCAN", "program": "dft", "known_error": "In our tests on 21 metals, its reflectance near 633 nm missed the measured one by 4 percentage points in the median, but by 19 to 28 in copper, TiN and AuAl₂, and in an earlier test by 38 in VN."}, "notes": ["The spectrum is that of independent particles, without local fields or spin–orbit coupling. The free electrons' damping isn't calculated, but taken as 0.1 eV. The transitions between bands are smeared by 0.1 eV, and their lifetimes, which would smooth peaks and dips, are left out.", "A reflectance is a flat surface's at normal incidence, and the colour is that of its mirror reflection in daylight. They and ε are means over polarisations. The film is free-standing and has that mean ε, and the sunlight is AM1.5G. The sphere is far smaller than the wavelength, and a value for a range is a mean over photon energy.", "These are the figures of the magnetic order that is given, and can change much with that order. The plasma energy and colour can be far off if the moments are false.", "The lowest plasmon is taken as the first energy at which ε₁ rises through zero with an ε₂ under 2, or under 5 if that zero is sharp. The strongest peak of energy loss can lie far higher. Over 8 eV ε₁ often grazes zero, so the plasmon can be many eV wide, and another zero could have counted. Its energy hasn't been tested against measurement.", "The remaining notes are on the crystal's structure and ground state.", "The magnetic orders were compared without spin–orbit coupling, which is strong on Ru, and can change which is lowest.", "r²SCAN can give a metal moments that are too large, or that the real one lacks, and can choose the wrong order."], "caution": "The crystal's structure or ground state is in some doubt; see the notes after the results.", "structure": {"cell": {"a": 4.567, "c": 6.159}, "sites": [["Ru", "4d", 0, 0.5, 0.25], ["Ta", "2a", 0, 0, 0], ["Sn", "2b", 0, 0, 0.5]], "relaxed_in": "r²SCAN", "starting_structure": "a calculated one from the Open Quantum Materials Database"}, "values": {"unscreened_plasma_energy_of_free_electrons_eV": 3.38, "least_unscreened_plasma_energy_over_polarisations_eV": 1.97, "polarisation_of_plasmon_and_onset": "across c", "lowest_plasmon_eV": 21.2, "interband_onset_eV": null, "reflectance_percent": {"450 nm": 56, "550 nm": 50, "633 nm": 47, "650 nm": 46}, "permittivity_at_633_nm": {"ε1": 25, "ε2": 11}, "interband_ε2": {"0.5 eV": 14, "0.75 eV": 15, "1 eV": 12, "1.25 eV": 9.3, "1.5 eV": 6.1, "2 eV": 11, "3 eV": 41, "5 eV": 12}, "colour_CIELAB": {"L*": 76, "a*": -1, "b*": -6, "C*": 6}, "sunlight_absorbed_by_an_opaque_piece_percent": 52, "daylight_through_a_10_nm_film_percent": 19, "width_of_hyperbolic_range_eV": 0.0, "absorption_of_a_small_sphere_in_water_um2_per_um3": {"400 to 700 nm": 4.1, "700 to 1350 nm": 3.4}, "mean_interband_ε2_from_800_to_2500_nm": 12}, "ground_state": {"method": "r²SCAN", "program": "dft", "energy_above_hull_meV_per_atom": 26, "magnetic_order": "antiferromagnetic", "kind_of_order_is_decided_in_this_method": false}, "notes_on_the_results": {"notes": ["The free electrons' plasma energy is 3.38 eV (3.9 across c and 2.0 along c). The plasmon is given for light polarised across c, where the crystal conducts best. That polarisation's ε₁ first rises through zero at 0.81 eV, but with an ε₂ of 18 that is too damped to count as a plasmon. The lowest zero that is sharp, or has little loss, is the plasmon at 21.20 eV.", "Up to 8 eV, the mean ε₂ of the transitions between bands has local peaks of 16 at 0.6 eV and 40 at 3.0 eV. For light polarised across c, the ε₂ of the transitions between bands is already over 1 at 0.3 eV, the lowest energy that is looked at, so no onset is given. A clear window, in which it stays under 1 just above the plasmon, is looked for only where the plasmon lies under 5 eV.", "At 633 nm, depending on the polarisation, it reflects 45% across c and 51% along c, a contrast of 5 points by the unrounded values.", "Between 0.5 and 5 eV, a small sphere of it in water absorbs with its most prominent peak at 1.24 eV, where its cross-section for each volume is 4.6 μm² per μm³ and ε is 7.2 + 12i for the polarisation that absorbs most. By 5 eV that cross-section has risen further, to 43. The sphere's plasmon needs ε₁ near −3.5 and a small ε₂.", "From 0.31 eV to 0.81 eV, ε₁ is negative for one polarisation and positive for another, and that is the widest of several such stretches. But to count as hyperbolic it has to be larger in size than ε₂ in both, and no such range is 0.05 eV wide. Within that stretch it comes nearest at 0.53 eV, where ε is −19 + 25i across c and 14 + 18i along c.", "The remaining notes are on the crystal's structure and ground state.", "The crystal's relaxation began in space group Fm-3m with 4 atoms in the primitive cell, and didn't keep that symmetry.", "The crystal lies 26 meV per atom above another structure of this formula, one from OQMD in space group I4/mmm too, with much the same sites.", "The magnetic order is undecided, since the lowest states are too close to rank with confidence."]}, "run_times": {"this_property": ["r²SCAN single point with independent-particle optics (8 atoms, 720 k-points, 180-point k-mesh for the optics, 131 bands, k·p interpolation between the k-points, spin-polarised): 3.5 min on 4 vCPUs (Intel Xeon)."]}}